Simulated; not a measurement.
{"formula": "BiCuOSe", "space_group": "P4/nmm", "property": "the band gap in LAK, TASK, mTASK or HLE17, semilocal stand-ins for a hybrid", "method": {"name": "a meta-GGA made for gaps, starting from the crystal as relaxed in r²SCAN", "program": "VASP 6.6.1", "settings": {"functional": "LAK"}, "run_in": "LAK", "in_general": "Each meta-GGA is self-consistent on the ground state's structure and magnetic order, without spin–orbit coupling. In our tests against measured gaps, mean errors for s–p semiconductors and wide-gap insulators were: TASK +0.1 and −0.5 eV, mTASK +0.4 and +0.5, LAK −0.2 and −2.4, HLE17 −0.3 and −1.7, and r²SCAN −0.6 and −2.5. All were low for oxides with empty d shells, and TASK averaged −0.7 in oxides and fluorides. VASP gives the levels, and our own scripts find the band edges. Any check in GPAW calls Libxc through a wrapper of our own for LAK and HLE17, and makes some of its PAW files afresh."}, "values": {"band_gap_in_LAK_in_eV": 0.74, "excess_of_the_least_direct_gap_over_the_band_gap_in_LAK_in_eV": 0.13}, "structure": {"origin_choice": 2, "cell": {"a": 3.916, "c": 9.035}, "sites": [["Bi", "2c", 0.25, 0.25, 0.3612], ["Cu", "2a", 0.75, 0.25, 0], ["O", "2b", 0.75, 0.25, 0.5], ["Se", "2c", 0.25, 0.25, 0.8276]], "relaxed_in": "r²SCAN", "starting_structure": "a calculated one from the Materials Project"}, "notes_on_the_results": {"notes": ["Band gap in LAK, by VASP, on the structure that r²SCAN gave: 0.74 eV, indirect, from a point near k = (0.19, 0.17, 0.02) to Γ. The least direct gap is 0.87 eV, at Z. Here k is in the reciprocal axes of the conventional cell.", "Band gap in r²SCAN itself, by our DFT code in the ground state: 0.56 eV, indirect, from a point near k = (0.19, 0.17, 0.01) to Z."]}, "run_times": {"this_calculation": ["VASP, LAK ground state and band-edge search (8 atoms, 128 k-points): 2.6 min on 16 vCPUs (AMD EPYC)."]}}